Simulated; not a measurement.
{"material": "amorphous Si₆₉Ca₃₁ oxynitride with 10% N", "family": "silicate glasses and oxynitrides", "design": {"base": "Si", "second": "Ca", "second_percent": 31, "third": null, "third_percent": 0, "fourth": null, "fourth_percent": 0, "nitrogen": 10}, "nominal_atomic_percent": {"Ca": 11.88, "N": 6.17, "O": 55.51, "Si": 26.44}, "method": "One cell of this glass, which learned potentials quenched from the melt and DFT then relaxed. One cell's values scatter about the glass's. Springs kept the hot anions from pairing. So fast a quench leaves more disorder than a real glass has, and the composition may really crystallise or unmix. VASP then calculated the cells in r²SCAN+rVV10 at one k-point, without spin. A cell counts as relaxed if no force is over 0.15 eV/Å. A learned potential proposes how the ions follow a strain or a field, and directions in which it slides are pinned. That can leave one cell's modulus a fifth too high. The moduli are Voigt's averages, an upper bound. Neighbours are counted within 1.32 times the cation's usual distance to its three nearest anions, and their means are over the cations. The mean bond length averages each kind of bond's median. The formation energy is from the elements' crystals and molecules, whose runs had their own cutoff and k-meshes, with no correction. The electrons' responses are plain r²SCAN's. The spectrum is of independent electrons on a finer mesh, with the empty bands raised by HSE06's shift. Tauc's line is fitted where α is 30,000 to 200,000 per cm, and no gap is given where it ends well below the cells' lowest transitions. The index is at 633 nm, from ε∞ in a finite field, with that spectrum's dispersion.", "check_against_measurements": {"summary": "Against measurements on dense films and bulk glasses of oxides and oxynitrides, this method's mean error, and its root-mean-square error in a change, were: density 1% low and 5% (45 cases); Young's modulus 18% low and 21% (29 cases); index 1% high and 3% (34 cases); dielectric constant κ 3% low and 37% (76 cases); Tauc gap 13% low and 23% (31 cases, and 1 with no value). Over amorphous materials of all sorts, they were 1% high and 2% for 50 bond lengths, and 1% high and 13% for 53 coordination numbers. No formation energy or thermal conductivity was compared.", "properties": {"density": {"bar": "met", "least_change_taken_as_resolved": "12%"}, "Young's modulus": {"bar": "missed, with an error in a change of 21% (23% among films), against a bar of 11% and 64% for predicting no change", "least_change_taken_as_resolved": "26%"}, "refractive index": {"bar": "missed, with an error in a change of 4.1% among films, against a bar of 3.5% and 19% for predicting no change", "least_change_taken_as_resolved": "7%"}, "dielectric constant κ": {"bar": "missed, with an error in a change of 37% (45% among films), against a bar of 15% and 90% for predicting no change", "least_change_taken_as_resolved": "45%"}, "Tauc gap": {"bar": "missed, with an error in a change of 23%, against a bar of 9% and 39% for predicting no change", "least_change_taken_as_resolved": "26%"}, "mean bond length": {"bar": "missed, with an error in a change of 2.7% among films, against a bar of 2% and 22% for predicting no change", "least_change_taken_as_resolved": "4%"}, "mean coordination number": {"bar": "missed, with an error in a change of 13% (15% among films), against a bar of 10% and 69% for predicting no change", "least_change_taken_as_resolved": "17%"}}}, "atoms_in_the_cell": {"Ca": 11, "N": 6, "O": 54, "Si": 26}, "density_g_per_cm3": 2.638, "youngs_modulus_gpa": 81.384, "mean_coordination": 4.622, "mean_bond_length_angstrom": 1.937, "formation_energy_ev_per_atom": -2.891, "bulk_modulus_gpa": 57.312, "shear_modulus_gpa": 32.21, "failures": [], "structure_from_the_learned_potential": {"cubic_cell_side_angstrom": 11.019, "positions_angstrom": {"Ca": [[7.475, 3.593, 5.497], [1.694, 4.006, 4.891], [7.337, 8.782, 7.491], [8.534, 8.258, 10.573], [1.165, 8.846, 1.201], [3.87, 2.592, 9.811], [2.077, 7.754, 5.426], [5.051, 5.179, 7.854], [5.564, 6.957, 4.941], [0.958, 4.992, 0.292], [5.607, 10.645, 9.75]], "N": [[0.367, 2.536, 3.386], [7.958, 5.922, 0.787], [5.521, 5.05, 10.36], [2.576, 8.061, 2.946], [4.914, 0.795, 5.723], [7.74, 6.22, 9.033]], "O": [[4.084, 7.031, 6.738], [9.638, 1.529, 7.696], [8.667, 10.465, 6.44], [3.159, 10.257, 1.755], [3.186, 3.908, 7.839], [6.48, 9.349, 0.264], [10.168, 3.353, 9.182], [0.186, 2.803, 0.611], [3.575, 9.575, 6.993], [9.958, 5.194, 2.544], [9.781, 2.823, 5.579], [9.086, 9.266, 4.275], [8.091, 8.699, 1.976], [2.999, 7.691, 8.981], [8.77, 1.554, 3.505], [3.516, 5.89, 4.173], [8.83, 0.686, 0.911], [2.394, 1.832, 1.587], [10.64, 0.353, 4.89], [9.295, 6.89, 6.836], [0.301, 0.36, 1.622], [5.569, 3.363, 6.694], [1.464, 5.765, 2.356], [8.849, 4.303, 7.277], [10.538, 7.688, 2.732], [8.203, 6.771, 3.531], [7.397, 4.461, 3.126], [1.536, 2.648, 9.379], [7.242, 1.581, 6.823], [10.72, 0.772, 10.108], [5.041, 3.992, 1.827], [6.943, 10.894, 2.535], [1.375, 5.336, 9.032], [0.987, 7.241, 10.617], [5.422, 8.608, 8.61], [3.632, 9.821, 4.47], [5.869, 2.742, 4.032], [7.062, 2.34, 1.655], [0.774, 7.444, 7.787], [5.332, 8.852, 2.667], [5.046, 1.335, 8.417], [3.226, 2.649, 4.596], [5.862, 9.117, 5.737], [3.063, 4.305, 0.086], [9.508, 8.732, 8.573], [0.58, 3.621, 7.102], [10.826, 8.999, 6.158], [0.513, 6.126, 4.724], [10.229, 9.47, 0.318], [3.986, 6.283, 1.489], [4.489, 0.982, 2.951], [4.439, 0.952, 0.217], [7.629, 10.806, 8.731], [6.948, 5.863, 6.43]], "Si": [[4.502, 1.8, 4.369], [10.319, 8.03, 7.433], [8.343, 5.566, 2.353], [9.006, 8.144, 3.164], [3.658, 0.821, 1.584], [0.05, 2.339, 10.039], [2.99, 6.458, 2.768], [8.312, 0.61, 7.563], [10.195, 1.855, 4.32], [0.814, 1.912, 1.932], [7.94, 1.09, 2.188], [1.549, 6.983, 9.152], [6.629, 9.467, 1.824], [7.084, 5.609, 10.432], [4.082, 8.231, 7.847], [10.217, 0.014, 0.447], [6.273, 3.374, 2.595], [3.735, 9.256, 2.939], [4.605, 10.131, 5.767], [4.417, 4.947, 0.63], [0.088, 6.169, 3.206], [5.586, 1.79, 6.996], [1.69, 3.91, 8.283], [10.004, 3.115, 7.378], [9.857, 10.092, 5.428], [8.211, 5.811, 7.48]]}}, "structure_relaxed_by_dft": {"cubic_cell_side_angstrom": 11.007, "positions_angstrom": {"Ca": [[7.468, 3.601, 5.485], [1.711, 4.008, 4.889], [7.334, 8.752, 7.476], [8.517, 8.27, 10.561], [1.171, 8.833, 1.192], [3.876, 2.595, 9.805], [2.092, 7.731, 5.424], [5.047, 5.173, 7.829], [5.57, 6.96, 4.921], [0.938, 4.99, 0.294], [5.601, 10.633, 9.739]], "N": [[0.37, 2.568, 3.393], [7.924, 5.946, 0.791], [5.511, 5.028, 10.339], [2.568, 8.043, 2.95], [4.904, 0.798, 5.717], [7.74, 6.227, 9.029]], "O": [[4.083, 7.029, 6.721], [9.631, 1.518, 7.698], [8.66, 10.445, 6.432], [3.149, 10.236, 1.75], [3.185, 3.908, 7.82], [6.462, 9.352, 0.269], [10.151, 3.346, 9.18], [0.184, 2.802, 0.618], [3.576, 9.574, 7.005], [9.937, 5.188, 2.53], [9.75, 2.824, 5.586], [9.091, 9.272, 4.254], [8.075, 8.688, 1.972], [3.008, 7.669, 8.975], [8.76, 1.571, 3.499], [3.524, 5.877, 4.168], [8.815, 0.684, 0.903], [2.391, 1.827, 1.584], [10.633, 0.371, 4.887], [9.291, 6.886, 6.824], [0.291, 0.364, 1.649], [5.569, 3.363, 6.672], [1.466, 5.749, 2.354], [8.827, 4.298, 7.285], [10.529, 7.671, 2.719], [8.194, 6.77, 3.537], [7.375, 4.466, 3.122], [1.536, 2.637, 9.364], [7.237, 1.577, 6.823], [10.734, 0.756, 10.109], [5.018, 3.981, 1.822], [6.937, 10.885, 2.546], [1.369, 5.324, 9.021], [0.979, 7.227, 10.606], [5.432, 8.588, 8.604], [3.623, 9.794, 4.476], [5.875, 2.722, 4.019], [7.052, 2.343, 1.637], [0.789, 7.434, 7.771], [5.325, 8.835, 2.682], [5.042, 1.336, 8.411], [3.238, 2.661, 4.575], [5.857, 9.112, 5.745], [3.04, 4.298, 0.085], [9.511, 8.721, 8.568], [0.574, 3.613, 7.094], [10.827, 8.992, 6.144], [0.514, 6.118, 4.723], [10.217, 9.451, 0.339], [3.984, 6.281, 1.477], [4.483, 0.961, 2.947], [4.437, 0.949, 0.212], [7.619, 10.77, 8.724], [6.943, 5.868, 6.42]], "Si": [[4.505, 1.793, 4.357], [10.32, 8.024, 7.418], [8.323, 5.569, 2.352], [9.002, 8.14, 3.154], [3.65, 0.811, 1.579], [0.052, 2.33, 10.035], [2.988, 6.443, 2.761], [8.305, 0.598, 7.56], [10.186, 1.873, 4.316], [0.814, 1.92, 1.945], [7.93, 1.096, 2.184], [1.553, 6.967, 9.142], [6.615, 9.46, 1.832], [7.064, 5.616, 10.419], [4.085, 8.221, 7.842], [10.21, 0.01, 0.46], [6.26, 3.372, 2.584], [3.724, 9.239, 2.941], [4.595, 10.126, 5.768], [4.403, 4.94, 0.621], [0.085, 6.152, 3.202], [5.582, 1.789, 6.986], [1.687, 3.9, 8.272], [9.984, 3.108, 7.37], [9.854, 10.091, 5.418], [8.205, 5.81, 7.475]]}}, "run_times": ["melt and quench on the learned potential PET-MAD-S 1.6 (with VASP's single points, to correct its pressure), 6 runs (97 to 99 atoms): 5,575 to 8,049 s each on 4 vCPUs (AMD EPYC).", "r²SCAN+rVV10 relaxation in VASP, 6 runs (97 to 99 atoms): 322 to 678 s each on 16 vCPUs (AMD EPYC, Intel Xeon).", "r²SCAN response to a field in VASP, 4 runs (97 to 99 atoms): 1,459 to 1,830 s each on 16 vCPUs (AMD EPYC).", "r²SCAN+rVV10 force constants in VASP, 4 runs (97 to 99 atoms): 632 to 898 s each on 16 vCPUs (AMD EPYC).", "r²SCAN+rVV10 elastic constants in VASP, 6 runs (97 to 99 atoms): 748 to 2,050 s each on 16 vCPUs (AMD EPYC, Intel Xeon).", "HSE06 levels in VASP, 4 runs (97 to 99 atoms): 143 to 193 s each on 16 vCPUs (AMD EPYC).", "r²SCAN optical spectrum in VASP, 4 runs (97 to 99 atoms): 381 to 610 s each on 16 vCPUs (AMD EPYC, Intel Xeon).", "r²SCAN response to a field in VASP (again, by damped steps, as the Born charges had missed their sum rule) (99 atoms): 2,820 s on 16 vCPUs (AMD EPYC)."]}